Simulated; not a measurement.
{"formula": "LaCo4Sn6", "space_group": "I-42m", "property": "plasma frequency and Fermi velocity", "method": {"name": "r²SCAN", "program": "The DFT code and BoltzTraP2 26.3.1", "known_error": "In our tests on 28 metals, its plasma frequencies missed the measured ones by 13% in the median and were mostly too high, most of all in the magnets Fe and FeSn, at 1.7 and 2.6 times the measured."}, "notes": ["BoltzTraP2 interpolated the bands from 244 irreducible k-points. The sums over the Fermi surface are at 300 K, without spin–orbit coupling. The plasma frequency is Drude's, unscreened. All electrons are taken to have one mean free path λ, which isn't calculated. Correlations that make electrons heavier are left out.", "These are the figures of the magnetic order that is given, and can change much with that order.", "The remaining notes are on the crystal's structure and ground state.", "r²SCAN puts the magnetic metals Cr, Fe and Co too low in energy beside many of their compounds, so one that has been made can seem unstable, most of all where that element is among its competing phases. r²SCAN puts grey tin, the reference for Sn, about 0.1 eV per atom too far below white tin, the metal (against the real difference in Mehl et al., arXiv:2010.07168). So a metal's formation energy can be about 0.1 eV too high for each Sn atom, as our fit to measured intermetallics also finds, with a wide scatter. That changes its energy above the hull only where elemental Sn is a competing phase.", "r²SCAN can give a metal moments that are too large, or that the real one lacks, and can choose the wrong order."], "structure": {"cell": {"a": 6.735, "c": 9.373}, "sites": [["La", "2a", 0, 0, 0], ["Co", "8i", 0.1665, 0.1665, 0.4205], ["Sn", "4c", 0, 0.5, 0], ["Sn", "8i", 0.1817, 0.1817, 0.7019]], "relaxed_in": "r²SCAN", "starting_structure": "a calculated one from the Alexandria database"}, "values": {"plasma_frequency_eV": 2.36, "rms_fermi_velocity_1e5_m_per_s": 2.89, "resistivity_times_mean_free_path_1e-16_ohm_m2": 30.1, "lowest_plasma_frequency_eV": 1.97, "highest_plasma_frequency_eV": 2.53, "resistivity_times_mean_free_path_along_best_axis_1e-16_ohm_m2": 26.7, "resistivity_times_mean_free_path_along_worst_axis_1e-16_ohm_m2": 40.2, "spin_polarisation_of_current_percent": 57}, "ground_state": {"method": "r²SCAN", "program": "dft", "energy_above_hull_meV_per_atom": 63, "magnetic_order": "ferromagnetic"}, "notes_on_the_results": {"notes": ["The plasma frequency is 2.53 eV in the ab plane and 1.97 along c, with a root mean square of 2.36.", "The resistivity times λ is 26.7 × 10⁻¹⁶ Ω m² in the ab plane and 40.2 along c, with a harmonic mean of 30.1.", "The mean plasma frequency is 2.09 eV for the majority spin and 1.10 eV for the minority spin, which add in squares. In these sums the two spins have 0.22 and 0.27 states per eV and atom, with root-mean-square velocities of 3.82 and 1.81 × 10⁵ m/s. With one relaxation time, the current's spin polarisation is 57%, in favour of the majority spin."]}, "run_times": {"this_property": ["r²SCAN single point with band energies, 5 runs (11 atoms, 8×8×8 k-mesh, spin-polarised): from 29 s (bands at 40 k-points) to 97 s (bands at 244 k-points) on 16 vCPUs (AMD EPYC), summing to 5.3 min.", "BoltzTraP2, band interpolation and Boltzmann transport, 3 runs (11 atoms): from 3 s (10 bands, 40 irreducible k-points) to 5 s (11 bands, 244 irreducible k-points) on 4 vCPUs (Intel Xeon), summing to 12 s.", "Together these used 86 vCPU-minutes."]}}